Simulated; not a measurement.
{"formula": "La4Ag3O4S4", "space_group": "I-42m", "property": "orbital make-up of the electronic states", "method": {"name": "r²SCAN, with Löwdin's projections of the states", "program": "our DFT code", "known_error": "In our tests on 61 crystals, our DFT code and VASP agreed within 0.05 eV on a centre and 1 point on a share nine times in ten, but another choice of orbitals often changes a share by 10 to 60% of itself, and typically moves a centre by 0.1 eV, or by 0.3 for an early metal's d and 0.7 for a metal's p."}, "notes": ["Our DFT code projects the states on free atoms' orbitals, made orthogonal by Löwdin's method, and our own script averages over energy, so counts and shares are approximate.", "A shell's centre is the mean energy of the middle 80% of its filled states, over all its element's atoms, and its marks are the means around their 10% and 90% points. Its count includes its share of the bonds, so a formally empty shell has one too.", "What a shell has below the lowest energy that is counted, as in the 2s bands of N, O and F, is left out, so its count can be short.", "Energies are from the Fermi level, and states are counted down to −12 eV. A shell may have gaps between its marks, so its centre is a mean and needn't be a level. Weight in a distant band can pull a mark far out, and the centre too.", "Densities of states are of both spins, and are converged to about 5%, except beside narrow peaks and in dips. Those at the Fermi level are averaged over about 0.1 eV, so beside a steep edge they take in its tail.", "The rest of the states lies in shells that aren't named, such as most elements' outer s, or in no orbital, as between the atoms. Most metals' empty p shells aren't projected on, so their neighbours' counts and shares take in part of that weight.", "The d shell of La is wide enough to take in part of the neighbours' states, so its weight in the filled states and at the Fermi level can be too high.", "The f shell of La is empty in the free atom, so its count is mixed in from other states, and its weight in the filled states and at the Fermi level depends much on the projection."], "values": {"filled_shells": {"Ag 4d": {"electrons_per_atom": 9.8, "centre_eV": -3.45, "lower_mark_eV": -4.6, "upper_mark_eV": -1.4}, "La 5d": {"electrons_per_atom": 1.3, "centre_eV": -2.86, "lower_mark_eV": -5.4, "upper_mark_eV": -1.3}, "La 4f": {"electrons_per_atom": 0.2, "centre_eV": -1.93, "lower_mark_eV": -3.1, "upper_mark_eV": -0.5}, "O 2p": {"electrons_per_atom": 4.7, "centre_eV": -2.41, "lower_mark_eV": -3.3, "upper_mark_eV": -1.4}, "S 3p": {"electrons_per_atom": 4.8, "centre_eV": -2.0, "lower_mark_eV": -4.4, "upper_mark_eV": -0.3}}, "states_at_the_fermi_level_per_eV_per_atom": 0.38, "mean_states_per_eV_per_atom_in_ranges_from_the_fermi_level": {"−1.5 to 0 eV": 0.68, "−0.3 to 0 eV": 0.65, "0 to 0.3 eV": 0.22, "0 to 1.5 eV": 0.045}, "shares_at_the_fermi_level_percent": {"S 3p": 67, "Ag 4d": 20, "O 2p": 6, "La 5d": 3, "La 4f": 2, "the rest": 3}, "states_at_the_fermi_level_per_eV_per_atom_of_its_element": {"Ag 4d": 0.39, "La 5d": 0.038, "La 4f": 0.024, "O 2p": 0.087, "S 3p": 0.95}}, "structure": {"cell": {"a": 5.722, "c": 17.874}, "sites": [["Ag", "2a", 0, 0, 0], ["Ag", "4c", 0, 0.5, 0], ["La", "8i", 0.2488, 0.2488, 0.1806], ["O", "4d", 0, 0.5, 0.25], ["O", "4e", 0, 0, 0.251], ["S", "8i", 0.2495, 0.2495, 0.4083]], "relaxed_in": "r²SCAN", "starting_structure": "a calculated one, made by putting other elements into a structure from the Materials Project or the Crystallography Open Database and relaxing it with the learned potential PET-OMat"}, "ground_state": {"method": "r²SCAN", "program": "our DFT code", "energy_above_hull_meV_per_atom": 51, "magnetic_order": "none"}, "notes_on_the_results": {"notes": ["Within 1.5 eV of the Fermi level the density of states, per eV and atom and averaged over about 0.1 eV, is highest (1.05) at −0.45 eV. It stays above half of that from −1.23 to −0.08 eV. Within 1.5 eV of the Fermi level it is lowest (0.000) at the upper end of that range."]}, "run_times": {"this_property": ["Our DFT code, r²SCAN single point with density of states (15 atoms, 7×7×7 k-mesh, 12×12×12 k-mesh for the density of states): 62 s on 16 vCPUs (AMD EPYC)."]}}